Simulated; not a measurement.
{"formula": "FeAlO3", "space_group": "R-3", "property": "dielectric response", "method": {"name": "r²SCAN+U (U = 2.5 eV on Fe) finite displacements for the vibrations and the Born charges, by forces and Berry phases, and HSE06 perturbation theory for the electronic permittivity, at 0 K, in its magnetic order", "program": "dft", "known_error": "In our tests of this method on magnetic insulators in which HSE06 gave a value, most of them with a U, the electronic permittivity was typically 5% from the measured one (12 crystals, whose mean errors reached 10%), and the static one typically 7% (15, many measured at room temperature, whose mean errors reached 21%)."}, "notes": ["Perturbation theory here doesn't take r²SCAN with spin, so the electronic permittivity is HSE06's, on the same structure.", "The indices and the reflectance, at normal incidence, hold well below the gap and above the vibrations, and the polarisability is by Clausius and Mossotti's relation. A single permittivity is a mean over directions, and the single index and the reflectance follow from the mean electronic permittivity. The principal indices are listed lowest first, and the birefringence is their spread.", "Tensors have x along a and y in the plane of a and b, and a Born tensor is that of the atom at its site's listed position, with a row for each direction of the field.", "The listed frequencies are harmonic, at Γ and transverse, with each degenerate set given once. Stability away from Γ wasn't calculated.", "The remaining notes are on the crystal's structure and ground state.", "In our tests on oxides, the gap in r²SCAN with a U missed measured ones by 0.5 eV on average, and was about as often too wide as too narrow.", "r²SCAN+U can choose the wrong magnetic order, or give one to a crystal that really has none."], "structure": {"cell": {"a": 4.913, "c": 13.465}, "sites": [["Fe", "6c", 0, 0, 0.1404], ["Al", "6c", 0, 0, 0.3476], ["O", "18f", 0.0149, 0.3127, 0.2543]], "relaxed_in": "r²SCAN+U (U = 2.5 eV on Fe)", "starting_structure": "a calculated one from the Materials Project"}, "values": {"static_permittivity": 14.6, "electronic_permittivity": 4.33, "ionic_permittivity": 10.2, "refractive_index": 2.08, "principal_refractive_indices": [2.041, 2.099, 2.099], "birefringence": 0.058, "reflectance_below_the_gap": 0.123, "electronic_polarisability_Å3_per_formula_unit": 5.89, "static_permittivity_tensor": [[14.2, 0, 0], [0, 14.2, 0], [0, 0, 15.3]], "electronic_permittivity_tensor": [[4.41, 0, 0], [0, 4.41, 0], [0, 0, 4.16]], "born_charges_e": [{"site": "Fe", "mean": 3.39, "tensor": [[3.68, 0.03, 0], [-0.03, 3.68, 0], [0, 0, 2.82]]}, {"site": "Al", "mean": 3.33, "tensor": [[3.17, -0.14, 0], [0.14, 3.17, 0], [0, 0, 3.65]]}, {"site": "O", "mean": -2.24, "tensor": [[-2.45, 0.24, -0.43], [0.16, -2.12, -0.26], [-0.47, -0.3, -2.16]]}], "infrared_active_frequencies_cm-1": [272, 307, 394, 498, 499, 542, 572, 637], "permittivity_that_each_adds": [2.11, 2.59, 1.37, 2.81, 0.49, 0.62, 0.23, 0.0], "other_optical_frequencies_cm-1": [201, 281, 333, 355, 401, 464, 499, 575, 682, 716], "highest_polar_longitudinal_frequency_cm-1": 782}, "ground_state": {"method": "r²SCAN+U", "program": "dft", "energy_above_hull_meV_per_atom": 38, "magnetic_order": "antiferromagnetic"}, "notes_on_the_results": {"notes": ["Of the 10.2 that the ions add to the mean permittivity, 2.81 comes from the vibration at 498 cm⁻¹ (kinetic energy 76% O and 21% Al), 2.59 from that at 307 cm⁻¹ (63% O and 37% Fe) and 2.11 from that at 272 cm⁻¹ (49% Fe, 33% O and 18% Al). The polar vibrations' mean frequency, weighted by what each adds and taken over inverse squares, is 355 cm⁻¹.", "The lowest optical vibration's kinetic energy is 93% Fe, and the highest one's 99% O.", "The structure's symmetry forbids piezoelectricity.", "For comparison, the crystal was relaxed again and calculated wholly in PBEsol, with a U of 3.5 eV on Fe. Its volume there is 0.2% larger. Its gap on the k-mesh is then 1.80 eV. That gives a mean electronic permittivity of 5.37 and a static one of 16.4, with the lowest vibration at 192 cm⁻¹. That relaxation, and any run in PBEsol with phonons or Berry phases, count in this record's times, but not in its values.", "The remaining notes are on the crystal's structure and ground state.", "Another structure of this formula, one from the Materials Project in space group Pna2_1, lies 17 meV per atom below the crystal."]}, "run_times": {"this_property": ["r²SCAN+U finite-difference Γ-point phonons with their ground state (20 atoms, 98 k-points, spin-polarised): 2.2 min on 16 vCPUs (Intel Xeon).", "r²SCAN+U single point with Berry-phase polarisation, 11 runs (20 atoms, 6×6×6 k-mesh, spin-polarised): 7 to 99 s each on 16 vCPUs, summing to 9.1 min.", "HSE06 single point (20 atoms, 32 k-points, spin-polarised): 14 s on 16 vCPUs (AMD EPYC).", "HSE06 DFPT permittivity and Born charges with their ground state (20 atoms, 32 k-points, further k-points of its own for the field's response, spin-polarised): 4.8 min on 32 vCPUs (Intel Xeon).", "PBEsol+U single point, 2 runs (20 atoms, spin-polarised): 4 s (50 k-points) and 29 s (242 k-points) on 4 vCPUs.", "PBEsol+U relaxation (20 atoms, 50 k-points, spin-polarised, 6 steps): 14 s on 4 vCPUs (Intel Xeon Platinum 8488C).", "PBEsol+U single point with band energies, 2 runs (20 atoms, 242 k-points, spin-polarised): 21 s (bands at 80 k-points) and 42 s (bands at 95 k-points) on 4 vCPUs (Intel Xeon 6975P-C).", "PBEsol+U DFPT Γ-point phonons, permittivity and Born charges with their ground state (20 atoms, 98 k-points, further k-points of its own for the field's response, spin-polarised): 28 s on 16 vCPUs (AMD EPYC).", "Together these used 5.9 vCPU-hours."]}}